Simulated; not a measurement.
{"formula": "CeMoO4Br", "space_group": "Pc", "property": "spontaneous polarisation and its reversal", "method": {"name": "r²SCAN+U (U = 1 eV on Ce and 2.7 eV on Mo), with a search for a non-polar structure from which the Berry phase could be followed, at 0 K", "program": "The DFT code, with our own scripts for that search", "known_error": "The error of these figures isn't known, since our tests against measurement counted no such run."}, "notes": ["References were sought only in the crystal's primitive cell. An antipolar order that needs a larger cell wasn't tried, and could lie far lower, even below the crystal.", "The remaining notes are on the crystal's structure and ground state.", "In our tests on UO₂, CeO₂ and CeF₃, the gap in r²SCAN+U was about 1 to 3 eV too narrow (against the measured gaps in Chen and Kaltsoyannis, J. Phys. Chem. C 126, 11426, 2022; Lukens et al., Chemical Science, 2023; and Itoh et al., Journal of Luminescence, 2009).", "r²SCAN+U can choose the wrong magnetic order, or give one to a crystal that really has none."], "caution": "Some of these results are doubtful; see the notes after them.", "structure": {"cell": {"a": 9.816, "b": 5.876, "c": 7.992, "beta": 90.03}, "sites": [["Ce", "2a", 0, 0.0495, 0], ["Ce", "2a", 0.4381, 0.4497, 0.2486], ["Mo", "2a", 0.5789, 0.0026, 0.0331], ["Mo", "2a", 0.8594, 0.494, 0.783], ["O", "2a", 0.4916, 0.2686, 0.522], ["O", "2a", 0.496, 0.2623, 0.9689], ["O", "2a", 0.5671, 0.063, 0.2499], ["O", "2a", 0.6843, 0.5072, 0.2435], ["O", "2a", 0.754, 0.0143, 0.4959], ["O", "2a", 0.8706, 0.4353, 0.0002], ["O", "2a", 0.943, 0.2317, 0.2725], ["O", "2a", 0.9464, 0.2377, 0.7199], ["Br", "2a", 0.1927, 0.4958, 0.9973], ["Br", "2a", 0.2455, 0.0024, 0.2478]], "relaxed_in": "r²SCAN+U (U = 1 eV on Ce and 2.7 eV on Mo)", "starting_structure": "a measured one from the Crystallography Open Database"}, "values": {"spontaneous_polarisation_μC_per_cm2": null, "switching_barrier_upper_bound_meV_per_atom": null, "polar_well_depth_upper_bound_meV_per_atom": null, "ideal_switching_field_upper_bound_MV_per_cm": null}, "ground_state": {"method": "r²SCAN+U", "program": "dft", "energy_above_hull_meV_per_atom": 0, "magnetic_order": "ferromagnetic", "kind_of_order_is_decided_in_this_method": false}, "notes_on_the_results": {"notes": ["No polarisation or barrier is given. The reference is a non-polar structure halfway to the reversed crystal, but a point on the way to it couldn't be calculated. Each atom is taken straight to a nearby place of its kind in the reversed copy, so routes on which a group turns far, and most on which layers slide, aren't tried.", "Relaxed with its symmetry held, the reference has space group P2_1/c, and came out 1.7 meV per atom above the crystal.", "With its own axes and origin, it has a = 9.833 Å, b = 5.892 Å, c = 7.961 Å and beta = 90.32°, with Ce at 4e (0.2192, 0.1993, 0.1271), Mo at 4e (0.3589, 0.7472, 0.4108), O at 4e (0.272, 0.0182, 0.4018), O at 4e (0.2763, 0.0123, 0.846), O at 4e (0.3469, 0.6842, 0.6287), O at 4e (0.4661, 0.2366, 0.622) and Br at 4e (0.0255, 0.7454, 0.6246).", "This reference did relax, but we give no depth for the polar well where a calculation on its route failed or is in doubt.", "With a U this crystal's electrons have several states, which weren't searched again in the reference. That could therefore lie lower, so its energy, the well's depth and the field aren't given as values. Where a reference slides back into the crystal, it is relaxed again from a symmetric filling of the orbitals, which can leave it tens of meV per atom too high.", "The remaining notes are on the crystal's structure and ground state.", "The magnetic order is undecided, since the lowest states are too close to rank with confidence."]}, "run_times": {"this_property": ["r²SCAN+U relaxation, with its SCF unconverged, 2 runs (28 atoms, 24 k-points, spin-polarised): 2.8 to 3.4 min each on 16 vCPUs (Intel Xeon).", "r²SCAN+U relaxation, 2 runs (28 atoms, 24 k-points, spin-polarised): 43 min (18 steps) and 47 min (20 steps) on 16 vCPUs (Intel Xeon).", "r²SCAN+U single point, 2 runs (28 atoms, 90 k-points, spin-polarised): 9.2 to 9.8 min each on 16 vCPUs (Intel Xeon).", "r²SCAN+U single point with band energies, 2 runs (28 atoms, 90 k-points, spin-polarised): 15 min (bands at 72 k-points) and 16 min (bands at 14 k-points) on 16 vCPUs (Intel Xeon).", "r²SCAN+U single point with Berry-phase polarisation, with its SCF unconverged, 2 runs (28 atoms, 60 k-points, spin-polarised): 7.8 to 12 min each on 16 vCPUs (Intel Xeon).", "Together these used 44 vCPU-hours."]}}